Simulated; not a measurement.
{"formula": "Cu2CdSnTe4", "space_group": "I-42m", "property": "Bader charges", "method": {"name": "r²SCAN+rVV10, with Bader's analysis of the density", "program": "our DFT code", "known_error": "In our tests on over 100 crystals, our DFT code's and VASP's mean charges of an element differed by 0.01 e in the median, and by about 0.3 e at most, in perchlorates, where our DFT code's match a calculation with all the electrons."}, "notes": ["A Bader charge is not an oxidation state: in a salt it's usually smaller, and in an alloy it also counts how the atoms share the space.", "Our own script averages the atoms' charges, and gives any maximum of the density on a bond between two like atoms of a non-metal or metalloid to those atoms.", "The values leave out spin–orbit coupling.", "The remaining notes are on the crystal's structure and ground state.", "r²SCAN+rVV10 puts Cu's and Ag's filled d levels too high, so such a compound's gap is typically 0.6 to 1.1 eV too narrow, and can close.", "With spin–orbit coupling a gap in r²SCAN+rVV10 is usually too narrow, so it needn't be nearer the real one than the gap without."], "values": {"mean_charges_e": {"Cu": 0.22, "Cd": 0.56, "Sn": 0.76, "Te": -0.44}, "mean_basin_volumes_Å3": {"Cu": 17.2, "Cd": 24.2, "Sn": 26.6, "Te": 38.2}}, "structure": {"cell": {"a": 6.218, "c": 12.3}, "sites": [["Cu", "4d", 0, 0.5, 0.25], ["Cd", "2a", 0, 0, 0], ["Sn", "2b", 0, 0, 0.5], ["Te", "8i", 0.2479, 0.2479, 0.358]], "relaxed_in": "r²SCAN+rVV10", "starting_structure": "a calculated one from the Materials Project"}, "ground_state": {"method": "r²SCAN+rVV10", "program": "our DFT code", "energy_above_hull_meV_per_atom": 12, "magnetic_order": "none"}, "run_times": {"this_property": ["Our DFT code, r²SCAN+rVV10 single point with Bader charges (8 atoms, 144 k-points): 20 s on 4 vCPUs (AMD EPYC)."]}}